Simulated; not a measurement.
{"formula": "TlPuGeS3", "space_group": "P2_1/m", "property": "orbital make-up of the electronic states", "method": {"name": "r²SCAN+rVV10, with Löwdin's projections of the states", "program": "our DFT code", "known_error": "In our tests on 61 crystals, our DFT code and VASP agreed within 0.05 eV on a centre and 1 point on a share nine times in ten, but another choice of orbitals often changes a share by 10 to 60% of itself, and typically moves a centre by 0.1 eV, or by 0.3 for an early metal's d and 0.7 for a metal's p."}, "notes": ["Our DFT code projects the states on free atoms' orbitals, made orthogonal by Löwdin's method, and our own script averages over energy, so counts and shares are approximate.", "A shell's centre is the mean energy of the middle 80% of its filled states, over all its element's atoms, and its marks are the means around their 10% and 90% points. Its count includes its share of the bonds, so a formally empty shell has one too.", "Energies are from the valence-band top, and states are counted down to −12 eV, or −17 for Tl 6s, Tl 6p, Pu 6d, Ge 4s, Ge 4p and S 3p. A shell may have gaps between its marks, so its centre is a mean and needn't be a level. Weight in a distant band can pull a mark far out, and the centre too.", "In reality the 5f states of Pu are much changed by spin–orbit coupling and by correlation, which are left out, so their figures are only a rough guide.", "The shares of the highest filled and the lowest empty state are means over any states that are degenerate with them. Those within 0.3 eV can differ, since a flatter band nearby can outweigh that state.", "The rest of the states lies in shells that aren't named, such as most elements' outer s, or in no orbital, as between the atoms. Most metals' empty p shells aren't projected on, so their neighbours' counts and shares take in part of that weight.", "The d shell of Pu is wide enough to take in part of the neighbours' states, so its weight in the filled states can be too high.", "These states are calculated without spin–orbit coupling, which would split Tl 6p.", "The remaining notes are on the crystal's structure and ground state.", "A partly filled 5f shell has several states in r²SCAN, and a calculation can end in one that is up to 0.1 eV per atom above the lowest, with another gap and another ranking of the magnetic orders.", "r²SCAN puts the filled 5f levels of plutonium too high and the empty ones too low, so the real gap may be much wider than r²SCAN's.", "The ground state's band edges weren't searched for again with spin–orbit coupling, so its gap with that may be too wide. The ground state's two gaps alone don't show whether spin–orbit coupling has inverted the bands.", "With spin–orbit coupling a gap in r²SCAN+rVV10 is usually too narrow, unless the bands are inverted, so it needn't be nearer the real one than the gap without.", "r²SCAN+rVV10 can choose the wrong magnetic order, or give one to a crystal that really has none."], "caution": "The crystal's structure or ground state is in some doubt; see the notes after the results.", "values": {"filled_shells": {"Tl 6s": {"electrons_per_atom": 1.9, "centre_eV": -5.21, "lower_mark_eV": -6.8, "upper_mark_eV": -2.2}, "Tl 6p": {"electrons_per_atom": 0.9, "centre_eV": null, "lower_mark_eV": null, "upper_mark_eV": -2.1}, "Pu 6d": {"electrons_per_atom": 2.0, "centre_eV": null, "lower_mark_eV": null, "upper_mark_eV": -2.0}, "Pu 5f": {"electrons_per_atom": 5.3, "centre_eV": -0.68, "lower_mark_eV": -2.2, "upper_mark_eV": -0.1}, "Ge 4s": {"electrons_per_atom": 1.6, "centre_eV": -7.63, "lower_mark_eV": -13.1, "upper_mark_eV": -1.4}, "Ge 4p": {"electrons_per_atom": 2.1, "centre_eV": null, "lower_mark_eV": null, "upper_mark_eV": -1.8}, "S 3p": {"electrons_per_atom": 4.5, "centre_eV": -3.15, "lower_mark_eV": -5.4, "upper_mark_eV": -1.7}}, "shares_within_0.3_eV_of_the_valence_band_top_percent": {"Pu 5f": 92, "S 3p": 5, "Pu 6d": 1, "Ge 4p": 1, "the rest": 1}, "shares_within_0.3_eV_of_the_conduction_band_bottom_percent": {"Pu 5f": 77, "S 3p": 7, "Ge 4p": 5, "Tl 6p": 4, "Pu 6d": 4, "Ge 4s": 1, "the rest": 3}, "shares_of_the_highest_filled_state_percent": {"Pu 5f": 95, "S 3p": 4, "the rest": 1}, "shares_of_the_lowest_empty_state_percent": {"Pu 5f": 45, "Ge 4p": 23, "S 3p": 8, "Ge 4s": 6, "Tl 6p": 6, "Pu 6d": 4, "the rest": 7}}, "structure": {"cell": {"a": 9.002, "b": 3.886, "c": 9.129, "beta": 100.89}, "sites": [["Tl", "2e", 0.1786, 0.25, 0.1681], ["Pu", "2e", 0.1784, 0.25, 0.6319], ["Ge", "2e", 0.5353, 0.25, 0.1239], ["S", "2e", 0.4892, 0.25, 0.7114], ["S", "2e", 0.7986, 0.25, 0.1435], ["S", "2e", 0.864, 0.25, 0.5868]], "relaxed_in": "r²SCAN+rVV10", "starting_structure": "a calculated one from the Alexandria database"}, "ground_state": {"method": "r²SCAN+rVV10", "program": "our DFT code", "energy_above_hull_meV_per_atom": 88, "magnetic_order": "antiferromagnetic"}, "notes_on_the_results": {"notes": ["Part of Tl 6p lies far down, among the s bands, which pull its lower mark down to −13.1 eV, and can pull its centre too, which comes out at −5.04 eV, so neither is given as a value.", "Part of Pu 6d lies far down, among the s bands, which pull its lower mark down to −13.3 eV, and can pull its centre too, which comes out at −5.44 eV, so neither is given as a value.", "Part of Ge 4p lies far down, among the s bands, which pull its lower mark down to −12.5 eV, and can pull its centre too, which comes out at −4.94 eV, so neither is given as a value.", "The remaining notes are on the crystal's structure and ground state.", "The crystal's strongest bonds, judged by their lengths, formed layers before its relaxation, and now form a three-dimensional network.", "The ground state's moments on plutonium are the spins alone, without the orbital moments that spin–orbit coupling brings. The real moments on plutonium, and their order, may be quite different, or they may vanish.", "In its magnetic order, a distortion strains the crystal by up to 0.2% and shifts atoms by up to 0.02 Å, which is averaged out in the structure that is given."]}, "run_times": {"this_property": ["Our DFT code, r²SCAN+rVV10 single point with density of states (48 atoms, 36 k-points, 168-point k-mesh for the density of states, spin-polarised): 47 min on 16 vCPUs (Intel Xeon)."]}}